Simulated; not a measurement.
{"formula": "Ca2AsP", "space_group": "P3m1", "property": "refractive index and optical absorption", "method": {"name": "r²SCAN+rVV10 by independent particles, moved to HSE06's gap, without excitons, local fields, phonons or spin–orbit coupling", "program": "dft", "known_error": "In our tests on 54 crystals with direct gaps over 1.2 eV, it missed the refractive index measured below the gap by 3% on average, while Abbe numbers were about a quarter too high, and absorption near the edge was often only half the measured."}, "notes": ["Local fields, which are strong in a molecule or a molecular ion, would lower the index most along its bonds, and can halve the birefringence."], "caution": "Some of these results are doubtful; see the notes after them.", "structure": {"cell": {"a": 4.504, "c": 5.681}, "sites": [["Ca", "1a", 0, 0, 0], ["Ca", "1b", "1/3", "2/3", 0.4868], ["As", "1c", "2/3", "1/3", 0.7154], ["P", "1c", "2/3", "1/3", 0.2746]], "relaxed_in": "r²SCAN+rVV10", "starting_structure": "a calculated one from the Alexandria database"}, "values": {"refractive_index_at_long_wavelengths": 2.98, "electronic_permittivity": 8.89, "refractive_index_at_589_nm": 3.9, "refractive_index_at_589_nm_by_polarisation": {"across c": 2.77, "along c": 5.51}, "birefringence_at_long_wavelengths": 1.24, "birefringence_at_589_nm": 2.745, "abbe_number": null, "onset_of_direct_absorption_at_1_per_μm_eV": 2.21, "onset_above_band_gap_eV": 1.68, "onset_of_direct_absorption_at_10_per_μm_eV": 2.37, "direct_absorption_at_589_nm_per_μm": 0.56, "efficiency_of_an_ideal_solar_cell_0.5_μm_thick_by_direct_absorption_percent": 2.9}, "ground_state": {"method": "r²SCAN+rVV10", "program": "dft", "energy_above_hull_meV_per_atom": 38, "magnetic_order": "none"}, "notes_on_the_results": {"notes": ["Every transition is moved up by 0.43 eV, which makes the least direct gap 1.64 eV, as in HSE06. The band gap in HSE06 is 0.53 eV, and without phonons nothing is absorbed between the two.", "The transition across r²SCAN+rVV10's least direct gap, at A, is weak: its Kane energy 2|p|²/m is 0.19 eV, as a mean over polarisations (0.28 across c and 0.00 along c). That is summed over the 2 transitions within about 0.03 eV of the lowest. The first transition at that point whose mean Kane energy is 1 eV or more lies 0.69 eV higher.", "Direct absorption that is under 1 per μm, but can still matter in a thick piece, begins at the least direct gap of 1.64 eV.", "Some polarisation reaches 1 per μm at 2.12 eV, and at 2.29 eV all of them do, a spread of 0.17 eV. By axis, it is first reached at 2.12 eV across c and 2.29 eV along c.", "Up to 9 eV, the mean ε₂, smoothed by 0.1 eV, has peaks of 25 at 2.6 eV, 10 at 4.9 eV and 9.9 at 6.0 eV.", "Light of 589 nm lies above the direct gap, so the index there is the real part of a complex one, which we haven't tested and which can change fast with the wavelength. The mean index rises by 2.2940 from 656 to 486 nm, for an Abbe number of 1.3, which doesn't count, since the crystal absorbs at or near those wavelengths.", "Sunlight (AM1.5G) offers 65.8 mA/cm² above the band gap of 0.53 eV, of which a film 500 nm thick on a mirror, with no reflection at its front, absorbs 13.8 by direct transitions. With only the radiative loss of a perfect absorber with that gap, a film's efficiency would be 2.9%. With so indirect a gap a real film also absorbs with a phonon's help, as silicon does, and could be far more efficient.", "Spin–orbit coupling, which is left out, narrows the band gap by 0.06 eV, and may move the onsets by as much.", "The onsets share the error of HSE06's gap. In our tests on 27 semiconductors to which it gave under 1 eV, HSE06 missed the measured gap by 0.2 eV on average.", "The remaining notes are on the crystal's structure and ground state.", "Another structure of this formula, one from Alexandria in space group P-6m2, lies 21 meV per atom below the crystal.", "In r²SCAN+rVV10, a gap as narrow as this crystal's is often half the real one, or less."]}, "run_times": {"this_property": ["HSE06 single point with band energies (4 atoms, 144 k-points, bands at 4 k-points): 19 s on 16 vCPUs (AMD EPYC).", "r²SCAN+rVV10 single point with independent-particle optics (4 atoms, 384 k-points, 49 bands, k·p interpolation between the k-points): 29 s on 4 vCPUs (AMD EPYC).", "r²SCAN+rVV10 single point with independent-particle optics (4 atoms, 384 k-points, 1 k-point for the optics, 17 empty bands): 14 s on 4 vCPUs (AMD EPYC).", "Together these used 7.9 vCPU-minutes."]}}